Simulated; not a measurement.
{"formula": "AcSiS3", "space_group": "P2_1/c", "property": "refractive index and optical absorption", "method": {"name": "r²SCAN+rVV10 by independent particles, moved to HSE06's gap, without excitons, local fields, phonons or spin–orbit coupling", "program": "dft", "known_error": "In our tests on 54 crystals with direct gaps over 1.2 eV, it missed the refractive index measured below the gap by 3% on average, while Abbe numbers were about a quarter too high, and absorption near the edge was often only half the measured."}, "notes": ["The onsets share the error of HSE06's gap. In our tests on 150 semiconductors to which it gave 1 to 4 eV, HSE06 missed the measured gap by 0.3 eV on average, and was up to about 1 eV too narrow in ionic ones.", "Coordinates of k are in the reciprocal axes of the conventional cell.", "The remaining notes are on the crystal's structure and ground state.", "The gap in r²SCAN+rVV10 is typically 20 to 30% too narrow, by our tests."], "values": {"refractive_index_at_long_wavelengths": 2.36, "electronic_permittivity": 5.56, "refractive_index_at_589_nm": 2.46, "refractive_index_at_589_nm_by_polarisation": {"nearly perpendicular to the bc plane": 2.44, "along b": 2.45, "at 9° from c": 2.48}, "birefringence_at_long_wavelengths": 0.036, "birefringence_at_589_nm": 0.037, "abbe_number": 19, "onset_of_direct_absorption_at_1_per_μm_eV": 3.89, "onset_above_band_gap_eV": 0.24, "onset_of_direct_absorption_at_10_per_μm_eV": 4.52, "direct_absorption_at_589_nm_per_μm": 0, "efficiency_of_an_ideal_solar_cell_0.5_μm_thick_by_direct_absorption_percent": 0.1}, "structure": {"cell": {"a": 6.661, "b": 7.821, "c": 11.32, "beta": 123.9}, "sites": [["Ac", "4e", 0.2041, 0.122, 0.249], ["Si", "4e", 0.1408, 0.6017, 0.0674], ["S", "4e", 0.0709, 0.1904, 0.9356], ["S", "4e", 0.2958, 0.6829, 0.9558], ["S", "4e", 0.3852, 0.0041, 0.7704]], "relaxed_in": "r²SCAN+rVV10", "starting_structure": "a calculated one from the Alexandria database"}, "ground_state": {"method": "r²SCAN+rVV10", "program": "dft", "energy_above_hull_meV_per_atom": 0, "magnetic_order": "none"}, "notes_on_the_results": {"notes": ["Every transition is moved up by 0.55 eV, which makes the least direct gap 3.80 eV, as in HSE06. The band gap in HSE06 is 3.65 eV, and without phonons nothing is absorbed between the two.", "The transition across r²SCAN+rVV10's least direct gap, at a point near k = (0.11, 0.03, −0.27), is weak: its Kane energy 2|p|²/m is 0.10 eV, as a mean over polarisations. The first transition at that point whose mean Kane energy is 1 eV or more lies 1.25 eV higher.", "Some polarisation reaches 1 per μm at 3.87 eV, and at 3.97 eV all of them do, a spread of 0.10 eV. The first polarisation lies along b and the last at 56° from c, 90° apart.", "Up to 11 eV, the mean ε₂, smoothed by 0.1 eV, has a peak of 11 at 7.2 eV."]}, "run_times": {"this_property": ["HSE06 single point with band energies (20 atoms, 12 k-points, bands at 9 k-points): 3.8 min on 32 vCPUs (AMD EPYC).", "r²SCAN+rVV10 single point with independent-particle optics, 2 runs (20 atoms, 36 k-points): 17 s (1 k-point for the optics, 88 empty bands) and 4.1 min (138 empty bands, k·p interpolation between the k-points) on 16 vCPUs (AMD EPYC).", "Together these used 3.2 vCPU-hours."]}}